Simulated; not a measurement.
{"formula": "PbTe", "space_group": "Fm-3m", "property": "relaxed structure and ground state", "method": {"name": "vdW-DF2", "program": "VASP 6.6.1", "in_general": "The crystal is relaxed with density functional theory in VASP, a plane-wave PAW code, using vdW-DF2, a nonlocal van der Waals functional, with spin. DFT starts from a learned potential's guess (PET-MAD or PET-OMat) where that lies near the starting structure, and from the starting structure too where the guess goes far. A few collinear magnetic orders are tried wherever a moment survives, and the relaxation keeps the starting symmetry unless such an order lowers it. All this is at 0 K, for perfectly ordered crystals, without zero-point energy, spin–orbit coupling or a Hubbard U. VASP gives the energies, forces and stresses, and our own optimiser moves the atoms and the cell, with the stress corrected for the finite cutoff.", "caveats": ["Spin–orbit coupling, which is left out, may narrow or close this gap. In our tests on 186 insulators with lead, pooled over methods from PBE and r²SCAN to hybrids and G₀W₀, it took 0.3 eV off the gap in the median, and up to 1.4."]}, "structure": {"cell": {"a": 6.794}, "sites": [["Pb", "4a", 0, 0, 0], ["Te", "4b", 0.5, 0.5, 0.5]], "relaxed_in": "vdW-DF2", "starting_structure": "a measured one from the Crystallography Open Database", "before_relaxation": {"space_group": "Fm-3m", "cell": {"a": 6.454}, "sites": [["Pb", "4a", 0, 0, 0], ["Te", "4b", 0.5, 0.5, 0.5]]}}, "values": {"volume_Å3_per_atom": 39.2, "density_g_per_cm3": 7.09, "formation_energy_eV_per_atom": -0.46, "band_gap_eV": 0.96, "least_direct_gap_eV": 0.96, "magnetic_order": "none"}, "measured": ["Measured at 298 K: a = 6.454 Å (Noda et al., Acta Crystallographica C, 1987; COD 9011358). The relaxed volume is 16.6% larger."], "notes_on_the_results": {"notes": ["Relaxed PbTe: space group Fm-3m, 2 atoms in the primitive cell, 39.20 Å³ per atom, 7.09 g/cm³", "Neighbours: Pb has 6 Te at 3.40 Å [PbTe₆ octahedron]. Te has 6 Pb at 3.40 Å.", "Formation energy: −0.460 eV per atom, from fcc Pb (space group Fm-3m) and trigonal Te (space group P3_121).", "Magnetism: no moments survive from a start with parallel spins.", "Band gap (vdW-DF2): 0.96 eV, direct, at L. Spin–orbit coupling, which is left out, may narrow or close this gap. In our tests on 186 insulators with lead, pooled over methods from PBE and r²SCAN to hybrids and G₀W₀, it took 0.3 eV off the gap in the median, and up to 1.4."]}, "run_times": {"this_calculation": ["VASP, vdW-DF2 single point (2 atoms, 4×4×4 k-mesh, spin-polarised, light settings): 21 s on 16 vCPUs (AMD EPYC).", "The learned potential PET-OMat, finite-difference Hessian to precondition DFT's relaxation, 2 runs (2 atoms): 6 to 7 s each on 4 vCPUs (AMD EPYC).", "VASP, vdW-DF2 relaxation, 2 runs (2 atoms, 3 steps): 28 s (6×6×6 k-mesh) and 30 s (5×5×5 k-mesh) on 16 vCPUs (AMD EPYC).", "VASP, vdW-DF2 single point with band energies (2 atoms, 6×6×6 k-mesh, bands at 89 k-points): 33 s on 16 vCPUs (AMD EPYC).", "Together these used 31 vCPU-minutes."]}}